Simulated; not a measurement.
{"material": "amorphous Zr₀.₇Ti₀.₃O₂ on Ge", "family": "amorphous insulators on silicon, germanium and other cubic channels", "design": {"channel": "Ge", "host": "Zr", "guest": "Ti", "share": 0.3, "nitrogen": 0}, "what": "one periodic stack of amorphous Zr₀.₇Ti₀.₃O₂ and Ge(001), with two interfaces", "formula": "Ti12Zr28Ge88O96", "method": "A stack is periodic, with two abrupt interfaces on Ge(001), and has no native oxide, interlayer, hydrogen or fixed charge. The insulator has just enough extra anions to take the electrons of the faces' cut bonds. The insulator was melted and quenched between the faces by the learned potential PET-MAD, with every mass set to 25 u, under restraints that keep the channel whole, its back bonds free of anions, the anions apart and the film unpolarised. Then r²SCAN relaxed it for up to about eight steps at one k-point, with the channel's inner planes held, and lined up the two sides by the potentials at their atoms. The insulator's edges are medians over 6 cells of the glass alone, which PET-MAD quenched and r²SCAN relaxed. They are from PBE0 with 1/ε∞ of exact exchange, in one snapshot of PET-MAD's zero-point and 300 K vibrations. The channel's edges are HSE06's at r²SCAN's lattice, with the valence edge raised as spin–orbit coupling raises r²SCAN's. The code is our DFT code, but for the channel's lattice and spin–orbit shift and the glass's ε∞, which are VASP's.", "check_against_measurements": {"summary": "This method failed its check, against internal photoemission from one group on 12 channels and photoemission from seven groups on silicon. Between channels, a change in the insulator's conduction edge over the channel's valence edge was 0.68 eV off (root mean square), where 0.5 was allowed and predicting no change gives 0.70. A change of insulator was 0.69 eV off for electrons, against 0.64, and 0.87 for holes, against 0.92. Without silica, both were about twice as far off as predicting no change. Against internal photoemission, the conduction edges of insulators other than silica lay 0.5 eV too low on silicon, on average, and 0.5 eV too high on germanium. Barriers for holes were 0.7 eV too high on average, and Al₂O₃'s and HfO₂'s on silicon 0.9 to 2.3 eV too high. Nine of the alloy channels weren't compared, SiGe among them. The channel's gap, which the barrier for electrons subtracts, is unchecked, as are the density, the permittivity and the bonds.", "properties": {}}, "caveats": ["The potential feels no long-range field, and it sets where the ions near the interface end up, and so the interface's dipole. Melting eight pairs again in r²SCAN moved their mean barriers by up to 0.7 eV, and the standard errors leave that out.", "A stack has a gap if r²SCAN gives it over 0.3 eV at its one k-point. The others are averaged in, and the mean is unsound if they are the majority.", "By our own rule, a cell is partly crystallised if its cations' strongest Bragg peak is over half a perfect crystal's. Glassy ones have 0.15 to 0.4 of it, and some lie between.", "The hybrid's gaps of these glasses can miss those of real films by about 2 eV either way. Silica's is 9.9 eV against a measured 8.9 (Afanas'ev and Stesmans, 2000)."], "this_stack": {"electron_barrier_ev": 1.519, "hole_barrier_ev": 2.84, "r2scan_gap_at_one_k_point_ev": 0.838}, "mean_of_all_stacks": {"electron_barrier_ev": 1.775, "hole_barrier_ev": 2.583, "percent_with_a_gap": 100.0}, "partly_crystallised": false, "strongest_bragg_peak_of_the_cations": 0.195, "mean_atom_of_the_channel_faces": {"bonds_to_insulator_anions": 2.0, "bonds_to_insulator_cations": 0.0, "bonds_along_the_face": 0.0, "share_with_under_four_bonds": 0.0}, "largest_force_left_ev_angstrom": 0.1, "quench_ps": 14.1, "structure_from_learned_potential": {"lattice_angstrom": [[11.361, 0.0, 0.0], [0.0, 11.361, 0.0], [0.0, 0.0, 30.553]], "sites_fractional": [["Ge", 0.0156, 0.0208, 0.4637], ["Ge", 0.2269, 0.2262, 0.4664], ["Ge", 0.0136, 0.5095, 0.4672], ["Ge", 0.2064, 0.7475, 0.471], ["Ge", 0.5083, 0.0228, 0.4575], ["Ge", 0.6973, 0.2476, 0.469], ["Ge", 0.5022, 0.5086, 0.4608], ["Ge", 0.7172, 0.7217, 0.4766], ["Ge", 0.1216, 0.3713, 0.4204], ["Ge", 0.365, 0.1285, 0.4149], ["Ge", 0.1162, 0.8792, 0.4162], ["Ge", 0.3605, 0.6387, 0.4242], ["Ge", 0.6129, 0.3755, 0.4129], ["Ge", 0.8611, 0.1357, 0.426], ["Ge", 0.6251, 0.8676, 0.4225], ["Ge", 0.8664, 0.6243, 0.4247], ["Ge", 0.9928, 0.2485, 0.3746], ["Ge", 0.2473, 0.9963, 0.3708], ["Ge", 0.9916, 0.7462, 0.3738], ["Ge", 0.2491, 0.5006, 0.3751], ["Ge", 0.493, 0.2475, 0.3693], ["Ge", 0.751, 0.9987, 0.3759], ["Ge", 0.496, 0.7494, 0.3746], ["Ge", 0.7507, 0.5011, 0.3732], ["Ge", 0.125, 0.125, 0.3254], ["Ge", 0.375, 0.375, 0.3254], ["Ge", 0.125, 0.625, 0.3254], ["Ge", 0.375, 0.875, 0.3254], ["Ge", 0.625, 0.125, 0.3254], ["Ge", 0.875, 0.375, 0.3254], ["Ge", 0.625, 0.625, 0.3254], ["Ge", 0.875, 0.875, 0.3254], ["Ge", 0.0, 0.0, 0.2789], ["Ge", 0.25, 0.25, 0.2789], ["Ge", 0.0, 0.5, 0.2789], ["Ge", 0.25, 0.75, 0.2789], ["Ge", 0.5, 0.0, 0.2789], ["Ge", 0.75, 0.25, 0.2789], ["Ge", 0.5, 0.5, 0.2789], ["Ge", 0.75, 0.75, 0.2789], ["Ge", 0.125, 0.375, 0.2324], ["Ge", 0.375, 0.125, 0.2324], ["Ge", 0.125, 0.875, 0.2324], ["Ge", 0.375, 0.625, 0.2324], ["Ge", 0.625, 0.375, 0.2324], ["Ge", 0.875, 0.125, 0.2324], ["Ge", 0.625, 0.875, 0.2324], ["Ge", 0.875, 0.625, 0.2324], ["Ge", 0.0, 0.25, 0.1859], ["Ge", 0.25, 0.0, 0.1859], ["Ge", 0.0, 0.75, 0.1859], ["Ge", 0.25, 0.5, 0.1859], ["Ge", 0.5, 0.25, 0.1859], ["Ge", 0.75, 0.0, 0.1859], ["Ge", 0.5, 0.75, 0.1859], ["Ge", 0.75, 0.5, 0.1859], ["Ge", 0.125, 0.125, 0.1394], ["Ge", 0.375, 0.375, 0.1394], ["Ge", 0.125, 0.625, 0.1394], ["Ge", 0.375, 0.875, 0.1394], ["Ge", 0.625, 0.125, 0.1394], ["Ge", 0.875, 0.375, 0.1394], ["Ge", 0.625, 0.625, 0.1394], ["Ge", 0.875, 0.875, 0.1394], ["Ge", 0.9985, 0.0024, 0.0936], ["Ge", 0.253, 0.2458, 0.0919], ["Ge", 0.0094, 0.4941, 0.091], ["Ge", 0.256, 0.7451, 0.0911], ["Ge", 0.5071, 0.9934, 0.0904], ["Ge", 0.7561, 0.2439, 0.0913], ["Ge", 0.5051, 0.4958, 0.0941], ["Ge", 0.7578, 0.7472, 0.092], ["Ge", 0.1369, 0.372, 0.0419], ["Ge", 0.3795, 0.1197, 0.0464], ["Ge", 0.1272, 0.8795, 0.0509], ["Ge", 0.3899, 0.6183, 0.0451], ["Ge", 0.6326, 0.3729, 0.0487], ["Ge", 0.8833, 0.124, 0.0415], ["Ge", 0.6419, 0.8734, 0.0424], ["Ge", 0.8895, 0.6236, 0.0466], ["Ge", 0.0287, 0.2303, 0.9931], ["Ge", 0.2334, 0.0123, 0.0026], ["Ge", 0.002, 0.7671, 0.0021], ["Ge", 0.2965, 0.4669, 0.9975], ["Ge", 0.4987, 0.2565, 0.004], ["Ge", 0.7913, 0.9742, 0.992], ["Ge", 0.5493, 0.7118, 0.0014], ["Ge", 0.7562, 0.5023, 0.004], ["O", 0.205, 0.5731, 0.8554], ["O", 0.5433, 0.3833, 0.5857], ["O", 0.2306, 0.0723, 0.8933], ["O", 0.4715, 0.1385, 0.8819], ["Zr", 0.7325, 0.8638, 0.5875], ["Ti", 0.1593, 0.6278, 0.9155], ["Ti", 0.3779, 0.3355, 0.7558], ["Zr", 0.9329, 0.5274, 0.5773], ["O", 0.0748, 0.0097, 0.7504], ["O", 0.5238, 0.3741, 0.7233], ["O", 0.0625, 0.4282, 0.6155], ["Zr", 0.2007, 0.886, 0.7699], ["O", 0.6138, 0.9734, 0.5649], ["O", 0.5623, 0.203, 0.6486], ["O", 0.2934, 0.7404, 0.902], ["O", 0.1159, 0.6226, 0.4797], ["Zr", 0.3415, 0.6558, 0.7047], ["Zr", 0.6949, 0.3286, 0.7497], ["O", 0.8938, 0.9281, 0.5963], ["O", 0.0387, 0.803, 0.7784], ["O", 0.0177, 0.5393, 0.9067], ["O", 0.6914, 0.9612, 0.6488], ["O", 0.8064, 0.241, 0.7857], ["O", 0.1227, 0.1205, 0.4855], ["O", 0.3993, 0.3588, 0.9786], ["Zr", 0.9393, 0.3227, 0.6564], ["O", 0.4933, 0.0036, 0.8106], ["O", 0.4317, 0.2172, 0.7903], ["O", 0.9013, 0.632, 0.8133], ["O", 0.4487, 0.6241, 0.8246], ["Ti", 0.6368, 0.4396, 0.8683], ["O", 0.4755, 0.4262, 0.5091], ["O", 0.5617, 0.8211, 0.8641], ["O", 0.2225, 0.6945, 0.6271], ["O", 0.0881, 0.499, 0.7848], ["O", 0.775, 0.5273, 0.875], ["O", 0.7466, 0.7788, 0.5286], ["O", 0.9418, 0.6432, 0.7156], ["O", 0.8655, 0.0449, 0.7071], ["O", 0.4218, 0.969, 0.5017], ["O", 0.5189, 0.6931, 0.7228], ["O", 0.3784, 0.9639, 0.6031], ["Ti", 0.3086, 0.5593, 0.8092], ["O", 0.7061, 0.3433, 0.5139], ["O", 0.773, 0.0271, 0.936], ["O", 0.8224, 0.824, 0.8684], ["O", 0.6127, 0.4288, 0.8083], ["Zr", 0.5872, 0.8509, 0.6868], ["O", 0.5848, 0.1769, 0.9668], ["O", 0.5945, 0.917, 0.748], ["O", 0.3505, 0.314, 0.6289], ["O", 0.9817, 0.6898, 0.5748], ["O", 0.4732, 0.9976, 0.684], ["Zr", 0.2643, 0.869, 0.642], ["O", 0.2448, 0.5242, 0.9478], ["O", 0.6996, 0.3015, 0.8898], ["O", 0.1383, 0.1238, 0.98], ["Zr", 0.0739, 0.6673, 0.8202], ["O", 0.2662, 0.9215, 0.959], ["O", 0.7162, 0.518, 0.7378], ["O", 0.4373, 0.7679, 0.6517], ["O", 0.2506, 0.9191, 0.8342], ["O", 0.8915, 0.859, 0.9778], ["Zr", 0.0769, 0.1578, 0.8819], ["O", 0.0584, 0.1846, 0.6717], ["O", 0.0181, 0.9857, 0.9077], ["O", 0.1982, 0.1997, 0.8309], ["Zr", 0.772, 0.6005, 0.6832], ["Ti", 0.5289, 0.6379, 0.6245], ["Ti", 0.7868, 0.6767, 0.8456], ["O", 0.8642, 0.4971, 0.6416], ["Ti", 0.1274, 0.33, 0.8024], ["O", 0.3874, 0.5254, 0.752], ["O", 0.1216, 0.938, 0.6063], ["O", 0.5008, 0.7608, 0.9513], ["Zr", 0.2245, 0.5168, 0.6241], ["O", 0.6688, 0.7352, 0.6321], ["O", 0.975, 0.4578, 0.5189], ["Zr", 0.5664, 0.584, 0.7713], ["O", 0.5974, 0.1317, 0.4852], ["O", 0.2681, 0.8218, 0.709], ["O", 0.8611, 0.1658, 0.6308], ["O", 0.0438, 0.2234, 0.7693], ["O", 0.2385, 0.043, 0.6686], ["O", 0.3719, 0.2007, 0.7081], ["O", 0.9707, 0.9351, 0.5082], ["O", 0.0221, 0.327, 0.8539], ["Zr", 0.9076, 0.8424, 0.7319], ["Ti", 0.8632, 0.9738, 0.8841], ["O", 0.0964, 0.7242, 0.9594], ["O", 0.7559, 0.7721, 0.7076], ["Zr", 0.389, 0.1288, 0.6429], ["Ti", 0.6289, 0.4688, 0.5442], ["Zr", 0.1868, 0.8939, 0.9008], ["O", 0.7749, 0.3054, 0.6903], ["O", 0.1903, 0.5476, 0.6947], ["Zr", 0.4814, 0.0708, 0.7464], ["O", 0.2176, 0.3195, 0.7427], ["Ti", 0.3861, 0.3427, 0.5567], ["Ti", 0.465, 0.0195, 0.5561], ["O", 0.8319, 0.4298, 0.9617], ["O", 0.5303, 0.6131, 0.5698], ["Zr", 0.6289, 0.1431, 0.9044], ["O", 0.6364, 0.1586, 0.7329], ["O", 0.2983, 0.0397, 0.7629], ["O", 0.2921, 0.2749, 0.5147], ["O", 0.675, 0.7064, 0.8038], ["Zr", 0.6451, 0.9073, 0.8148], ["O", 0.9432, 0.085, 0.8437], ["O", 0.2987, 0.3963, 0.8101], ["O", 0.0794, 0.7594, 0.8747], ["Zr", 0.1805, 0.149, 0.7226], ["Zr", 0.5096, 0.3752, 0.6537], ["Zr", 0.0441, 0.8475, 0.5579], ["O", 0.5356, 0.5304, 0.896], ["Zr", 0.3462, 0.0895, 0.8382], ["Zr", 0.9069, 0.1019, 0.7758], ["O", 0.2949, 0.4692, 0.5681], ["Zr", 0.4654, 0.7016, 0.8921], ["O", 0.4298, 0.1679, 0.5732], ["O", 0.005, 0.8745, 0.6799], ["O", 0.6214, 0.5214, 0.6537], ["Zr", 0.7191, 0.1288, 0.6718], ["O", 0.6559, 0.6072, 0.982], ["O", 0.7612, 0.5312, 0.5642], ["O", 0.7149, 0.0354, 0.8572], ["Ti", 0.0526, 0.529, 0.7263], ["O", 0.1933, 0.81, 0.5234], ["O", 0.6244, 0.5902, 0.4871], ["O", 0.2353, 0.6917, 0.7798], ["O", 0.9857, 0.3966, 0.7119], ["O", 0.8219, 0.9371, 0.7829], ["O", 0.9981, 0.2599, 0.9352], ["Zr", 0.9829, 0.0228, 0.6477], ["O", 0.3972, 0.5387, 0.6534], ["Zr", 0.9132, 0.4112, 0.9036]]}, "structure_after_r2scan": {"lattice_angstrom": [[11.361, 0.0, 0.0], [0.0, 11.361, 0.0], [0.0, 0.0, 30.553]], "sites_fractional": [["Ge", 0.0173, 0.0242, 0.4639], ["Ge", 0.2268, 0.2282, 0.4616], ["Ge", 0.0168, 0.5121, 0.4652], ["Ge", 0.2054, 0.7496, 0.4715], ["Ge", 0.5108, 0.0267, 0.4577], ["Ge", 0.6999, 0.2532, 0.468], ["Ge", 0.5085, 0.5176, 0.4568], ["Ge", 0.7187, 0.7291, 0.473], ["Ge", 0.1213, 0.3745, 0.4181], ["Ge", 0.3676, 0.1276, 0.414], ["Ge", 0.1162, 0.8815, 0.4168], ["Ge", 0.3608, 0.6435, 0.4241], ["Ge", 0.6154, 0.3784, 0.4117], ["Ge", 0.8629, 0.1381, 0.4265], ["Ge", 0.6242, 0.8721, 0.4212], ["Ge", 0.8693, 0.6271, 0.4246], ["Ge", 0.9932, 0.2485, 0.3734], ["Ge", 0.2479, 0.9958, 0.3702], ["Ge", 0.9939, 0.7478, 0.3732], ["Ge", 0.2512, 0.5028, 0.374], ["Ge", 0.4946, 0.2486, 0.3686], ["Ge", 0.7528, 0.0016, 0.3751], ["Ge", 0.4965, 0.7514, 0.3734], ["Ge", 0.7533, 0.5037, 0.3721], ["Ge", 0.125, 0.125, 0.3254], ["Ge", 0.375, 0.375, 0.3254], ["Ge", 0.125, 0.625, 0.3254], ["Ge", 0.375, 0.875, 0.3254], ["Ge", 0.625, 0.125, 0.3254], ["Ge", 0.875, 0.375, 0.3254], ["Ge", 0.625, 0.625, 0.3254], ["Ge", 0.875, 0.875, 0.3254], ["Ge", 0.0, 0.0, 0.2789], ["Ge", 0.25, 0.25, 0.2789], ["Ge", 0.0, 0.5, 0.2789], ["Ge", 0.25, 0.75, 0.2789], ["Ge", 0.5, 0.0, 0.2789], ["Ge", 0.75, 0.25, 0.2789], ["Ge", 0.5, 0.5, 0.2789], ["Ge", 0.75, 0.75, 0.2789], ["Ge", 0.125, 0.375, 0.2324], ["Ge", 0.375, 0.125, 0.2324], ["Ge", 0.125, 0.875, 0.2324], ["Ge", 0.375, 0.625, 0.2324], ["Ge", 0.625, 0.375, 0.2324], ["Ge", 0.875, 0.125, 0.2324], ["Ge", 0.625, 0.875, 0.2324], ["Ge", 0.875, 0.625, 0.2324], ["Ge", 0.0, 0.25, 0.1859], ["Ge", 0.25, 0.0, 0.1859], ["Ge", 0.0, 0.75, 0.1859], ["Ge", 0.25, 0.5, 0.1859], ["Ge", 0.5, 0.25, 0.1859], ["Ge", 0.75, 0.0, 0.1859], ["Ge", 0.5, 0.75, 0.1859], ["Ge", 0.75, 0.5, 0.1859], ["Ge", 0.125, 0.125, 0.1394], ["Ge", 0.375, 0.375, 0.1394], ["Ge", 0.125, 0.625, 0.1394], ["Ge", 0.375, 0.875, 0.1394], ["Ge", 0.625, 0.125, 0.1394], ["Ge", 0.875, 0.375, 0.1394], ["Ge", 0.625, 0.625, 0.1394], ["Ge", 0.875, 0.875, 0.1394], ["Ge", 0.9978, 0.0021, 0.0935], ["Ge", 0.251, 0.2458, 0.0922], ["Ge", 0.0075, 0.4954, 0.0915], ["Ge", 0.2542, 0.7459, 0.0918], ["Ge", 0.5049, 0.9952, 0.091], ["Ge", 0.7537, 0.2454, 0.0916], ["Ge", 0.5029, 0.4971, 0.0942], ["Ge", 0.7571, 0.7487, 0.0916], ["Ge", 0.1323, 0.371, 0.0422], ["Ge", 0.3762, 0.1195, 0.0462], ["Ge", 0.1258, 0.8783, 0.0502], ["Ge", 0.3846, 0.6187, 0.045], ["Ge", 0.6286, 0.3732, 0.0484], ["Ge", 0.879, 0.1235, 0.0414], ["Ge", 0.6355, 0.8737, 0.0424], ["Ge", 0.8882, 0.6236, 0.0457], ["Ge", 0.026, 0.2266, 0.9944], ["Ge", 0.2311, 0.011, 0.0022], ["Ge", 0.9986, 0.7691, 0.0011], ["Ge", 0.2897, 0.4667, 0.9987], ["Ge", 0.492, 0.2589, 0.0045], ["Ge", 0.7852, 0.9734, 0.9934], ["Ge", 0.5421, 0.7132, 0.0021], ["Ge", 0.7492, 0.5055, 0.0045], ["O", 0.1898, 0.5642, 0.8557], ["O", 0.5444, 0.3948, 0.5849], ["O", 0.2182, 0.0671, 0.8935], ["O", 0.4618, 0.1349, 0.8817], ["Zr", 0.7274, 0.8803, 0.5823], ["Ti", 0.1481, 0.6225, 0.9145], ["Ti", 0.3634, 0.3316, 0.7549], ["Zr", 0.9352, 0.5236, 0.5739], ["O", 0.0726, 0.0133, 0.7519], ["O", 0.5079, 0.3843, 0.7251], ["O", 0.0714, 0.4088, 0.615], ["Zr", 0.1936, 0.8823, 0.7708], ["O", 0.6113, 0.0048, 0.5707], ["O", 0.5518, 0.2161, 0.6448], ["O", 0.2823, 0.7341, 0.9014], ["O", 0.1213, 0.6204, 0.4799], ["Zr", 0.3318, 0.6555, 0.6997], ["Zr", 0.6755, 0.325, 0.7559], ["O", 0.8934, 0.9299, 0.5938], ["O", 0.0345, 0.8024, 0.7783], ["O", 0.0046, 0.5372, 0.9068], ["O", 0.7307, 0.9622, 0.6547], ["O", 0.7944, 0.2362, 0.7876], ["O", 0.1275, 0.1233, 0.4841], ["O", 0.3922, 0.3604, 0.9786], ["Zr", 0.9448, 0.307, 0.6504], ["O", 0.4859, 0.0034, 0.81], ["O", 0.4203, 0.2156, 0.7903], ["O", 0.8851, 0.6536, 0.8035], ["O", 0.4378, 0.6161, 0.8255], ["Ti", 0.6292, 0.4356, 0.8686], ["O", 0.4828, 0.4351, 0.5058], ["O", 0.545, 0.8209, 0.8642], ["O", 0.2397, 0.6822, 0.638], ["O", 0.0695, 0.4898, 0.7847], ["O", 0.7734, 0.5185, 0.8683], ["O", 0.7396, 0.7965, 0.5242], ["O", 0.9472, 0.62, 0.715], ["O", 0.8462, 0.0975, 0.7103], ["O", 0.4279, 0.9769, 0.5036], ["O", 0.503, 0.695, 0.7245], ["O", 0.3744, 0.9774, 0.6026], ["Ti", 0.2973, 0.5546, 0.8093], ["O", 0.7081, 0.3482, 0.5134], ["O", 0.7626, 0.0232, 0.9369], ["O", 0.8063, 0.8182, 0.8674], ["O", 0.5897, 0.4193, 0.8108], ["Zr", 0.5948, 0.8419, 0.6865], ["O", 0.5745, 0.1768, 0.9665], ["O", 0.5862, 0.9099, 0.7478], ["O", 0.3394, 0.3287, 0.6392], ["O", 0.9854, 0.6859, 0.5731], ["O", 0.5076, 0.0138, 0.6794], ["Zr", 0.2672, 0.8699, 0.6428], ["O", 0.231, 0.5239, 0.9496], ["O", 0.69, 0.2977, 0.8909], ["O", 0.1337, 0.1207, 0.9801], ["Zr", 0.063, 0.6623, 0.8188], ["O", 0.2637, 0.9204, 0.9583], ["O", 0.7079, 0.5087, 0.7473], ["O", 0.4408, 0.7767, 0.6525], ["O", 0.2451, 0.9155, 0.8349], ["O", 0.8825, 0.8572, 0.979], ["Zr", 0.0646, 0.1505, 0.883], ["O", 0.0493, 0.1629, 0.669], ["O", 0.0069, 0.9797, 0.9086], ["O", 0.1837, 0.1905, 0.8303], ["Zr", 0.787, 0.5399, 0.6889], ["Ti", 0.5295, 0.6491, 0.6204], ["Ti", 0.7755, 0.6727, 0.8425], ["O", 0.8616, 0.4676, 0.6333], ["Ti", 0.1135, 0.3214, 0.8036], ["O", 0.3695, 0.5256, 0.7523], ["O", 0.1149, 0.9134, 0.6139], ["O", 0.4907, 0.7576, 0.9516], ["Zr", 0.2391, 0.4806, 0.6272], ["O", 0.6486, 0.7669, 0.6227], ["O", 0.9773, 0.4534, 0.5163], ["Zr", 0.5476, 0.5787, 0.7698], ["O", 0.5985, 0.1388, 0.484], ["O", 0.2632, 0.822, 0.7103], ["O", 0.8362, 0.1752, 0.6312], ["O", 0.0278, 0.2244, 0.7687], ["O", 0.2511, 0.0401, 0.6706], ["O", 0.3662, 0.197, 0.7101], ["O", 0.9768, 0.9403, 0.5094], ["O", 0.0114, 0.3206, 0.8551], ["Zr", 0.8806, 0.7934, 0.7404], ["Ti", 0.8518, 0.968, 0.8847], ["O", 0.0881, 0.735, 0.9555], ["O", 0.7416, 0.7257, 0.7048], ["Zr", 0.384, 0.1448, 0.6435], ["Ti", 0.6323, 0.4765, 0.5424], ["Zr", 0.1765, 0.8879, 0.9018], ["O", 0.7155, 0.3404, 0.6881], ["O", 0.1884, 0.5261, 0.6948], ["Zr", 0.4714, 0.0646, 0.7457], ["O", 0.201, 0.3145, 0.7405], ["Ti", 0.3933, 0.3517, 0.5488], ["Ti", 0.4604, 0.0369, 0.5573], ["O", 0.818, 0.4331, 0.9604], ["O", 0.5293, 0.6193, 0.5659], ["Zr", 0.6188, 0.1388, 0.9049], ["O", 0.6182, 0.1626, 0.7349], ["O", 0.2926, 0.0351, 0.7632], ["O", 0.2987, 0.2852, 0.5076], ["O", 0.658, 0.7034, 0.8044], ["Zr", 0.6321, 0.903, 0.8155], ["O", 0.9298, 0.0778, 0.8448], ["O", 0.2814, 0.3908, 0.8089], ["O", 0.0688, 0.7549, 0.8723], ["Zr", 0.1711, 0.1402, 0.7216], ["Zr", 0.5342, 0.3911, 0.6562], ["Zr", 0.0454, 0.8465, 0.5591], ["O", 0.5363, 0.5322, 0.8974], ["Zr", 0.336, 0.0858, 0.8382], ["Zr", 0.8964, 0.0973, 0.7742], ["O", 0.2971, 0.4665, 0.5666], ["Zr", 0.4555, 0.6985, 0.8926], ["O", 0.4159, 0.1869, 0.5732], ["O", 0.9509, 0.8766, 0.6915], ["O", 0.6346, 0.5452, 0.652], ["Zr", 0.6901, 0.1308, 0.6733], ["O", 0.6506, 0.6117, 0.983], ["O", 0.7657, 0.5448, 0.5594], ["O", 0.7052, 0.0296, 0.8576], ["Ti", 0.0523, 0.5009, 0.7252], ["O", 0.1947, 0.8094, 0.5246], ["O", 0.6287, 0.5974, 0.4841], ["O", 0.222, 0.6882, 0.783], ["O", 0.9463, 0.391, 0.7083], ["O", 0.8091, 0.9238, 0.7795], ["O", 0.9897, 0.2566, 0.9368], ["Zr", 0.9328, 0.0121, 0.6532], ["O", 0.4136, 0.5402, 0.6525], ["Zr", 0.9027, 0.4058, 0.9042]]}, "definitions": "The barrier for holes is the channel's valence edge less the insulator's, and that for electrons is the insulator's conduction edge less the channel's. By our own rule, the glass's valence edge passes over one filled level for every 20 anions, which in oxides usually puts it 0.2 to 0.7 eV under the highest, and with nitrogen can put it further. Its conduction edge passes over up to as many empty levels that are spread over fewer than ten atoms.", "run_times": ["r²SCAN and HSE06 on the channel's crystal in our DFT code (8 atoms): 44 s on 16 vCPUs (Intel Xeon).", "melt, quench and vibrations of the glass with PET-MAD, 6 runs (99 atoms): 1,515 to 1,631 s each on 4 vCPUs (AMD EPYC).", "r²SCAN relaxation of the glass in our DFT code, 6 runs (99 atoms): 95 to 451 s each on 16 vCPUs (AMD EPYC, Intel Xeon).", "levels of the glass in our DFT code, once with HSE06 and twice with dielectric-dependent PBE0, 6 runs (99 atoms): 178 to 382 s each on 16 vCPUs (AMD EPYC, Intel Xeon).", "melt and quench of the insulator on the channel with PET-MAD, 10 runs (224 atoms): 711 to 2,291 s each on 16 vCPUs (AMD EPYC, Intel Xeon).", "r²SCAN relaxation of the stack in our DFT code, 10 runs (224 atoms): 190 to 788 s each on 16 vCPUs (AMD EPYC, Intel Xeon)."]}